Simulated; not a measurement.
{"formula": "Li4YPu3S8", "space_group": "R-3m", "property": "effective masses", "method": {"name": "r²SCAN without spin–orbit coupling or phonons, as the bare bands' conductivity masses, averaged over each edge's carriers at 300 K", "program": "The DFT code and BoltzTraP2 26.3.1"}, "notes": ["A carrier's mass is the harmonic mean over directions.", "The distance to the next band is the least at one k-point, among the states within 0.1 eV of the edge.", "A density-of-states mass is that of one band with both spins which would hold as many carriers.", "Spin–orbit coupling splits a degenerate valence top, and can make the holes' density-of-states mass lighter.", "The moments are held in their order, which a real crystal may have lost at 300 K. Another order, even of nearly the same energy, can halve or double a heavy mass.", "Values are capped at 50 mₑ. A heavier mass is only rough, and the interpolation's noise can make it far too light.", "The calculated cell is nearly 4 copies of a smaller one. That folds the bands, so the next band can be the same one, brought from another wavevector.", "In reality an actinide's 5f bands are much changed by spin–orbit coupling and by correlation, which are left out, so the figures for any edge that is made of them are only a rough guide.", "The remaining notes are on the crystal's structure and ground state.", "A partly filled 5f shell has several states in r²SCAN, and a calculation can end in one that is up to 0.1 eV per atom above the lowest, with another gap and another ranking of the magnetic orders.", "r²SCAN puts the filled 5f levels of plutonium too high and the empty ones too low, so the real gap may be much wider than r²SCAN's.", "With spin–orbit coupling a gap in r²SCAN is usually too narrow, so it needn't be nearer the real one than the gap without.", "r²SCAN can choose the wrong magnetic order, or give one to a crystal that really has none."], "caution": "Some of these results are doubtful; see the notes after them.", "values": {"electron_mass_mₑ": 6.0, "electron_masses_by_direction_mₑ": {"in the ab plane": 4.4, "along c": 22}, "electron_density_of_states_mass_mₑ": 14, "effective_density_of_conduction_states_at_300_K_per_cm3": 1.4e+21, "distance_to_the_next_conduction_band_of_its_spin_eV": 0.0, "distance_to_the_conduction_bottom_of_the_other_spin_eV": 0.7, "hole_mass_mₑ": 38, "hole_masses_by_direction_mₑ": {"in the ab plane": 27, "along c": "over 50"}, "hole_density_of_states_mass_mₑ": 18, "effective_density_of_valence_states_at_300_K_per_cm3": 1.9e+21, "distance_to_the_next_valence_band_of_its_spin_eV": 0.0, "distance_to_the_valence_top_of_the_other_spin_eV": 1.64}, "structure": {"cell": {"a": 7.979, "c": 18.493}, "sites": [["Li", "3a", 0, 0, 0], ["Li", "9e", 0.5, 0, 0], ["Y", "3b", 0, 0, 0.5], ["Pu", "9d", 0.5, 0, 0.5], ["S", "6c", 0, 0, 0.2511], ["S", "18h", 0.1644, 0.8356, 0.5837]], "relaxed_in": "r²SCAN", "starting_structure": "a calculated one from the Alexandria database"}, "ground_state": {"method": "r²SCAN", "program": "dft", "energy_above_hull_meV_per_atom": 7, "magnetic_order": "ferromagnetic"}, "notes_on_the_results": {"notes": ["Holes: 27.4 mₑ in the ab plane and 200 along c, with a harmonic mean of 38.4. Their density-of-states mass, that of one band with both spins which would hold as many carriers as all their valleys do, is 18.2 mₑ. Two bands of one spin meet at the edge, to within 5 meV. The other spin's edge lies about 1.64 eV lower.", "The gap of these bands, 0.73 eV, is well under HSE06's, 2.01, so their edges may be other states than the real ones, or have other shapes.", "The remaining notes are on the crystal's structure and ground state.", "The ground state's moments on plutonium are the spins alone, without the orbital moments that spin–orbit coupling brings. The real moments on plutonium, and their order, may be quite different, or they may vanish."], "on_the_method": {"known_error": "We have no test on magnets or on bands as narrow as its electrons' and holes', whose masses depend strongly on the functional, and whose real carriers often hop as small polarons."}}, "run_times": {"this_property": ["r²SCAN single point with band energies, 7 runs (16 atoms, 128 k-points, spin-polarised): from 33 s (bands at 8 k-points) to 2.2 min (bands at 320 k-points) on 16 vCPUs (Intel Xeon), summing to 9.1 min.", "BoltzTraP2, band interpolation and Boltzmann transport (16 atoms, 16 bands, 390 irreducible k-points): 23 s on 4 vCPUs (AMD EPYC).", "Together these used 2.5 vCPU-hours."]}}